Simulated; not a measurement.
{"material": "amorphous SiO₂/largely crystalline HfO₂ with an oxide layer of 75% Ba and 25% W", "family": "dipole layers between amorphous silica and largely crystalline hafnia", "design": {"dopant": "W", "codopant": "Ba", "share": 75}, "added_cations_1e14_per_cm2": {"Ba": 5.44, "W": 1.81}, "method": "Learned potentials made this structure. NEP89 quenched the two films, and PET-MAD relaxed them, and then, with every mass set to 25 u, melted the middle of the stack at 5000 K, held it at 3200 K for 4.5 ps, cooled it to 1400 K in 9 ps and then to 100 K, and relaxed it. r²SCAN at 500 eV (PAW, Γ point, dipole correction) then relaxed it for up to 12 steps, towards 0.12 eV/Å. Atoms tagged 0 stayed where the potentials put them, and those tagged 2 moved as one body. The undoped stacks' and crystalline oxides' values were calculated beforehand in the DFT code, with the same PAW files. A threshold shift is the vacuum step of a blank, which is the same stack with a layer of HfO₂, less this stack's.", "check_against_measurements": "This method missed its check: for six elements, differences between mean shifts were 0.32 V off, where 0.25 was allowed and predicting no change gives 0.44. That supports a large change's direction, and not its size. The other quantities are unchecked. No measured shift was compared for Ba. No measured shift was compared for W.", "limits": "There is no silicon channel, gate metal or fixed charge, and the layer was put at the interface by hand. The potentials have no explicit long-range electrostatics. PET-MAD's energies favour large dipoles more than r²SCAN's do, so it probably exaggerates differences between layers. The slab's free faces can set its gap. The melt's height is fixed by an assumed volume for each oxide, which the added thickness mostly repeats.", "note": "This is one small glass. Its step scatters from glass to glass by 0.6 to 1.2 V, depending on the layer, so only the mean of many is a prediction. A state's shares are as the DFT code divides it among the atoms, and another division would give other shares.", "zero_of_the_shifts": "The blank only adds HfO₂ to HfO₂, which should shift nothing, yet its vacuum step lies 0.26 ± 0.05 V from that of the stack with no layer, for an unknown cause. So the zero of these shifts is unsure by about that much, and those from the blank were mostly more negative than the measured ones.", "threshold_shift_of_all_cells_V": {"mean": -1.109, "standard_error": 0.077, "cells": 126, "mean_from_the_stack_with_no_layer": -0.844}, "r2SCAN": {"vacuum_step_hafnia_less_silica_eV": 0.543, "slab_gap_eV": 3.651, "highest_filled_state_shares": {"O": 0.96, "Si": 0.02, "Hf": 0.02, "W": 0.0, "Ba": 0.01}, "lowest_empty_state_shares": {"O": 0.68, "Si": 0.3, "Hf": 0.0, "W": 0.0, "Ba": 0.02}, "threshold_shift_V": -1.511, "largest_force_left_eV_per_angstrom": 0.275, "dopants": {"Ba": {"effective_coordination_number": 5.8, "oxygen_bond_angstrom": 2.713, "share_of_its_oxygens_on_Si": 0.43, "share_of_its_oxygens_on_Hf": 0.46}, "W": {"effective_coordination_number": 3.98, "oxygen_bond_angstrom": 1.79, "share_of_its_oxygens_on_Si": 0.0, "share_of_its_oxygens_on_Hf": 0.25}}, "Si_O_Si_bridges": 43, "oxygens_on_one_Si": 10, "O_O_bonds": 0}, "structure_from_the_learned_potentials": {"cell_angstrom": [10.5, 10.5, 30.0], "elements": "O O O Si O O Si O O Si Si Si O O Si Si O Si O Si O Si Si Si O O Si O Si O O O Si Si O O Si O O Si O O Si O O O O O O O O O O Si O Si Si O O Si O O O O O O O O Si O O O O Hf Hf O O O O O O O O Hf Hf O O Hf O O O Hf O O O O Hf Hf O O O O Hf O Hf O O O Hf O Hf Hf O O O O O Hf Hf Hf O O O Hf Hf O O Hf O Hf O O O Hf O Hf O O O O Hf O Hf O W O O W O Ba Ba O O Ba Ba O O O Ba Ba O O O O", "tags": "01101111001111000100001000001101110101111011110100001100111001111000101021211221222121121211111111222211122221221211122112212211122222112112221111111111111111111111", "positions_angstrom": [[9.99, 1.163, 5.361], [6.903, 2.833, 12.685], [4.447, 2.029, 12.128], [6.334, 0.602, 7.151], [10.316, 8.303, 9.316], [8.391, 6.656, 14.68], [8.409, 6.267, 13.123], [0.733, 0.282, 9.493], [8.33, 4.993, 7.854], [7.31, 4.896, 9.118], [10.42, 1.635, 9.219], [5.694, 9.1, 12.709], [8.37, 9.88, 10.887], [8.783, 7.46, 11.998], [10.016, 8.405, 7.742], [2.273, 7.023, 6.971], [2.165, 5.665, 6.073], [5.636, 7.592, 9.851], [5.89, 4.426, 8.437], [10.462, 2.546, 6.15], [2.137, 4.033, 8.142], [7.879, 7.685, 5.928], [4.099, 3.174, 11.047], [8.198, 4.75, 6.237], [9.816, 9.944, 7.241], [5.176, 10.099, 6.599], [4.969, 8.501, 6.821], [7.59, 0.715, 6.132], [6.798, 4.201, 11.817], [6.848, 6.472, 9.571], [8.616, 7.689, 7.365], [5.326, 4.219, 11.118], [2.771, 7.224, 9.97], [9.196, 9.058, 12.074], [2.608, 6.528, 8.496], [7.816, 4.175, 10.463], [9.007, 10.452, 5.916], [1.792, 6.675, 11.086], [4.286, 6.886, 10.445], [7.674, 0.492, 9.939], [4.156, 9.012, 13.075], [3.49, 7.952, 6.376], [0.667, 7.556, 16.478], [9.059, 9.528, 13.57], [8.875, 1.558, 9.618], [2.711, 4.085, 10.988], [8.546, 9.016, 5.164], [2.377, 8.828, 9.846], [6.987, 0.029, 8.516], [0.841, 7.789, 7.02], [8.214, 6.169, 5.394], [1.482, 3.083, 5.789], [5.99, 8.634, 11.068], [6.014, 1.54, 12.181], [6.249, 7.796, 6.083], [5.566, 3.624, 7.038], [2.264, 3.311, 9.579], [7.964, 7.711, 18.943], [3.636, 2.413, 9.627], [2.477, 4.132, 6.558], [10.492, 2.224, 7.733], [6.978, 5.556, 12.64], [6.489, 1.323, 10.641], [6.617, 8.317, 13.768], [0.576, 6.212, 17.477], [5.664, 2.043, 7.351], [4.088, 3.887, 6.41], [4.992, 8.235, 8.41], [0.862, 9.31, 10.143], [6.736, 4.058, 5.99], [0.772, 2.795, 10.006], [9.41, 3.754, 5.807], [3.613, 0.359, 22.822], [8.928, 0.481, 20.686], [2.2, 5.616, 23.307], [1.367, 7.063, 15.113], [5.163, 9.258, 20.608], [8.821, 2.117, 24.787], [8.823, 9.113, 24.788], [2.165, 5.414, 21.254], [1.085, 0.366, 23.022], [6.336, 3.867, 23.022], [0.763, 9.117, 24.834], [8.059, 8.783, 15.212], [10.117, 0.365, 24.414], [9.532, 5.156, 12.791], [2.604, 0.152, 18.974], [2.201, 9.115, 23.307], [4.695, 5.654, 20.609], [8.822, 5.617, 24.789], [7.643, 0.411, 19.144], [8.75, 3.767, 20.65], [7.733, 3.485, 18.958], [2.818, 7.202, 19.209], [9.994, 2.193, 20.646], [2.553, 9.098, 21.109], [4.097, 7.596, 20.757], [4.421, 5.609, 18.517], [8.864, 7.36, 22.83], [3.571, 9.113, 24.78], [8.865, 0.361, 22.831], [0.763, 2.116, 24.835], [1.419, 9.051, 19.277], [4.959, 2.081, 20.899], [1.23, 5.821, 19.48], [6.337, 0.368, 23.022], [3.612, 3.863, 22.824], [1.084, 3.866, 23.019], [4.865, 7.366, 24.409], [7.505, 2.088, 21.182], [7.453, 9.117, 23.315], [2.199, 2.117, 23.307], [5.146, 0.512, 18.715], [6.011, 2.116, 24.835], [7.888, 5.646, 21.179], [4.721, 5.128, 16.534], [4.808, 2.172, 15.676], [4.864, 0.365, 24.407], [10.117, 3.865, 24.413], [3.694, 3.764, 20.73], [5.068, 3.724, 18.97], [1.086, 7.365, 23.021], [6.338, 7.367, 23.024], [6.322, 2.086, 19.4], [4.865, 3.865, 24.408], [6.011, 5.615, 24.836], [6.628, 9.037, 16.732], [6.522, 9.141, 18.686], [0.232, 7.503, 20.168], [7.451, 2.117, 23.314], [3.57, 2.114, 24.778], [3.572, 5.617, 24.779], [0.764, 5.614, 24.834], [10.117, 7.365, 24.413], [10.377, 10.185, 19.611], [8.797, 7.383, 20.682], [3.614, 7.361, 22.822], [2.47, 2.133, 21.065], [7.968, 9.126, 21.225], [8.862, 3.864, 22.831], [7.452, 5.616, 23.316], [6.011, 9.118, 24.835], [3.842, 0.394, 20.552], [1.564, 8.668, 17.3], [9.968, 1.396, 15.536], [9.728, 2.937, 16.455], [10.06, 4.796, 19.566], [3.917, 3.689, 15.684], [8.567, 0.284, 15.744], [3.178, 6.838, 13.285], [3.686, 10.297, 16.438], [6.198, 0.175, 12.945], [5.285, 7.416, 18.742], [8.442, 5.6, 17.376], [10.25, 5.594, 10.457], [3.474, 4.242, 14.065], [10.321, 1.98, 13.926], [0.966, 0.746, 16.244], [0.548, 4.559, 14.691], [0.985, 2.223, 18.61], [2.361, 3.346, 16.418], [9.64, 8.125, 16.353], [0.284, 9.23, 11.632], [2.689, 4.474, 18.954]]}, "structure_after_r2SCAN": {"cell_angstrom": [10.5, 10.5, 30.0], "elements": "O O O Si O O Si O O Si Si Si O O Si Si O Si O Si O Si Si Si O O Si O Si O O O Si Si O O Si O O Si O O Si O O O O O O O O O O Si O Si Si O O Si O O O O O O O O Si O O O O Hf Hf O O O O O O O O Hf Hf O O Hf O O O Hf O O O O Hf Hf O O O O Hf O Hf O O O Hf O Hf Hf O O O O O Hf Hf Hf O O O Hf Hf O O Hf O Hf O O O Hf O Hf O O O O Hf O Hf O W O O W O Ba Ba O O Ba Ba O O O Ba Ba O O O O", "tags": "01101111001111000100001000001101110101111011110100001100111001111000101021211221222121121211111111222211122221221211122112212211122222112112221111111111111111111111", "positions_angstrom": [[9.99, 1.163, 5.361], [6.888, 2.801, 12.693], [4.468, 1.876, 12.039], [6.334, 0.602, 7.151], [10.35, 8.314, 9.305], [8.376, 6.416, 14.567], [8.436, 6.17, 13.001], [0.831, 0.27, 9.41], [8.33, 4.993, 7.854], [7.31, 4.896, 9.118], [10.46, 1.603, 9.209], [5.801, 9.009, 12.656], [8.401, 9.793, 10.874], [8.958, 7.415, 11.979], [10.016, 8.405, 7.742], [2.273, 7.023, 6.971], [2.165, 5.665, 6.073], [5.647, 7.571, 9.821], [5.89, 4.426, 8.437], [10.462, 2.546, 6.15], [2.137, 4.033, 8.142], [7.879, 7.685, 5.928], [4.106, 3.09, 11.045], [8.198, 4.75, 6.237], [9.816, 9.944, 7.241], [5.176, 10.099, 6.599], [4.969, 8.501, 6.821], [7.59, 0.715, 6.132], [6.82, 4.136, 11.772], [6.871, 6.47, 9.55], [8.616, 7.689, 7.365], [5.336, 4.127, 11.089], [2.796, 7.198, 9.977], [9.301, 9.032, 12.06], [2.608, 6.528, 8.496], [7.818, 4.108, 10.408], [9.007, 10.452, 5.916], [1.825, 6.63, 11.08], [4.317, 6.832, 10.413], [7.718, 0.43, 9.944], [4.316, 8.821, 13.174], [3.49, 7.952, 6.376], [0.734, 7.071, 15.964], [9.224, 9.53, 13.562], [8.927, 1.471, 9.604], [2.726, 4.029, 10.98], [8.546, 9.016, 5.164], [2.434, 8.802, 9.834], [6.987, 0.029, 8.516], [0.841, 7.789, 7.02], [8.214, 6.169, 5.394], [1.482, 3.083, 5.789], [5.984, 8.644, 10.993], [6.048, 1.472, 12.183], [6.249, 7.796, 6.083], [5.566, 3.624, 7.038], [2.279, 3.28, 9.565], [8.046, 7.028, 18.377], [3.636, 2.372, 9.595], [2.477, 4.132, 6.558], [10.492, 2.224, 7.733], [6.958, 5.556, 12.49], [6.573, 1.293, 10.655], [6.862, 8.202, 13.524], [0.596, 5.7, 16.913], [5.664, 2.043, 7.351], [4.088, 3.887, 6.41], [4.992, 8.235, 8.41], [0.928, 9.316, 10.108], [6.736, 4.058, 5.99], [0.793, 2.767, 10.002], [9.41, 3.754, 5.807], [3.621, -0.284, 22.247], [9.014, -0.122, 20.125], [2.209, 4.973, 22.732], [1.278, 6.545, 14.54], [5.21, 8.664, 20.16], [8.83, 1.474, 24.212], [8.832, 8.47, 24.213], [2.132, 4.755, 20.675], [1.094, -0.276, 22.447], [6.345, 3.225, 22.447], [0.772, 8.474, 24.259], [8.112, 8.523, 15.172], [10.126, -0.277, 23.839], [9.443, 4.98, 12.568], [2.652, -0.432, 18.406], [2.21, 8.473, 22.732], [4.67, 4.989, 20.105], [8.831, 4.975, 24.214], [7.709, -0.179, 18.631], [8.765, 3.165, 20.091], [7.77, 2.867, 18.39], [2.883, 6.554, 18.654], [10.025, 1.61, 20.001], [2.593, 8.475, 20.518], [4.138, 6.983, 20.229], [4.453, 5.024, 18.04], [8.873, 6.718, 22.254], [3.58, 8.471, 24.205], [8.874, -0.281, 22.256], [0.771, 1.474, 24.26], [1.497, 8.446, 18.686], [4.979, 1.504, 20.363], [1.256, 5.216, 18.903], [6.346, -0.274, 22.446], [3.62, 3.22, 22.249], [1.092, 3.223, 22.444], [4.873, 6.723, 23.834], [7.542, 1.475, 20.622], [7.461, 8.474, 22.74], [2.208, 1.474, 22.731], [5.188, -0.102, 18.269], [6.019, 1.474, 24.26], [7.862, 5.012, 20.622], [4.768, 4.679, 16.022], [5.141, 1.814, 15.005], [4.873, -0.278, 23.832], [10.126, 3.223, 23.838], [3.666, 3.128, 20.159], [5.075, 3.1, 18.367], [1.095, 6.722, 22.446], [6.346, 6.725, 22.448], [6.35, 1.487, 18.867], [4.873, 3.223, 23.833], [6.02, 4.973, 24.261], [6.585, 8.554, 16.469], [6.614, 8.52, 18.472], [0.32, 6.927, 19.612], [7.46, 1.474, 22.738], [3.578, 1.471, 24.202], [3.58, 4.974, 24.204], [0.773, 4.972, 24.258], [10.125, 6.722, 23.838], [10.456, 9.586, 19.037], [8.883, 6.689, 20.1], [3.622, 6.719, 22.247], [2.475, 1.479, 20.496], [7.965, 8.456, 20.565], [8.87, 3.222, 22.256], [7.46, 4.974, 22.74], [6.02, 8.476, 24.26], [3.857, -0.189, 20.017], [1.811, 8.074, 16.709], [9.831, 0.877, 14.851], [9.826, 2.438, 15.8], [9.988, 4.353, 19.044], [4.076, 3.192, 15.171], [8.349, 0.054, 15.592], [3.387, 6.532, 13.213], [3.952, 9.834, 15.953], [6.244, 0.09, 12.911], [5.373, 6.78, 18.391], [8.466, 4.897, 16.829], [10.277, 5.6, 10.358], [3.57, 3.858, 13.602], [10.078, 1.611, 13.248], [0.834, 0.188, 15.457], [0.689, 3.944, 14.108], [0.981, 1.547, 17.94], [2.577, 2.597, 15.855], [9.819, 7.885, 16.036], [0.366, 9.277, 11.594], [2.691, 3.852, 18.363]]}, "run_times": ["melt and quench of 2 cells with the learned potential PET-MAD, 64 runs (164 atoms): 1,806 to 5,911 s each on 4 vCPUs (AMD EPYC, Intel Xeon).", "r²SCAN relaxation, 127 runs (164 atoms): 127 to 850 s each on 16 vCPUs (AMD EPYC, Intel Xeon).", "HSE06 single point, 4 runs (164 atoms): 457 to 719 s each on 16 vCPUs (AMD EPYC)."]}